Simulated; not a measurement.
{"formula": "Tl2CrSnF6", "space_group": "Pmmn", "property": "orbital make-up of the electronic states", "method": {"name": "r²SCAN+U (U = 1 eV on Cr), with Löwdin's projections of the states", "program": "our DFT code", "known_error": "In our tests on eleven compounds of Cr to Ni, VASP's U, which acts on other orbitals than our DFT code's, gave the d states 1 to 9 points more of the valence edge, in one made the lowest empty state another band's, and moved the d states' centre up by up to 0.4 eV and the anion's p down by up to 0.6 in the five where those were compared, while another choice of orbitals often changes a share by 10 to 60% of itself."}, "notes": ["Our DFT code projects the states on free atoms' orbitals, made orthogonal by Löwdin's method, and our own script averages over energy, so counts and shares are approximate.", "A shell's centre is the mean energy of the middle 80% of its filled states, over all its element's atoms, and its marks are the means around their 10% and 90% points. Its count includes its share of the bonds, so a formally empty shell has one too.", "What a shell has below the lowest energy that is counted, as in the 2s bands of N, O and F, is left out, so its count can be short.", "Energies are from the valence-band top, and states are counted down to −12 eV, or −17 for Tl 6s and Sn 5s. A shell may have gaps between its marks, so its centre is a mean and needn't be a level. Weight in a distant band can pull a mark far out, and the centre too.", "The U lowers the filled states of the shell that it acts on and raises the empty ones, so these figures depend on its size.", "The shares of the highest filled and the lowest empty state are means over any states that are degenerate with them. Those within 0.3 eV can differ, since a flatter band nearby can outweigh that state.", "The rest of the states lies in shells that aren't named, such as most elements' outer s, or in no orbital, as between the atoms. Most metals' empty p shells aren't projected on, so their neighbours' counts and shares take in part of that weight.", "These states are calculated without spin–orbit coupling, which would split Sn 5p and Tl 6p.", "The remaining notes are on the crystal's structure and ground state.", "In our tests on five chlorides and bromides, the gap in r²SCAN with a U was up to 1.5 eV too narrow. We have tested no fluoride, whose gap may be several eV too narrow.", "With spin–orbit coupling a gap in r²SCAN+U is usually too narrow, so it needn't be nearer the real one than the gap without.", "r²SCAN+U can choose the wrong magnetic order, or give one to a crystal that really has none."], "caution": "The crystal's structure or ground state is in some doubt; see the notes after the results.", "values": {"filled_shells": {"Tl 6s": {"electrons_per_atom": 1.9, "centre_eV": -5.31, "lower_mark_eV": -7.5, "upper_mark_eV": -3.6}, "Tl 6p": {"electrons_per_atom": 0.5, "centre_eV": -5.48, "lower_mark_eV": -7.2, "upper_mark_eV": -2.8}, "Cr 3d": {"electrons_per_atom": 4.3, "centre_eV": -1.7, "lower_mark_eV": -6.4, "upper_mark_eV": -0.1}, "Sn 5s": {"electrons_per_atom": 1.6, "centre_eV": -5.5, "lower_mark_eV": -9.5, "upper_mark_eV": -2.6}, "Sn 5p": {"electrons_per_atom": 0.9, "centre_eV": -5.71, "lower_mark_eV": -7.8, "upper_mark_eV": -2.5}, "F 2p": {"electrons_per_atom": 5.6, "centre_eV": -5.91, "lower_mark_eV": -7.7, "upper_mark_eV": -4.4}}, "shares_within_0.3_eV_of_the_valence_band_top_percent": {"Cr 3d": 77, "F 2p": 10, "Sn 5p": 3, "Tl 6p": 2, "Sn 5s": 1, "the rest": 7}, "shares_within_0.3_eV_of_the_conduction_band_bottom_percent": {"Tl 6p": 55, "Sn 5p": 22, "F 2p": 7, "Cr 3d": 4, "Tl 6s": 2, "the rest": 9}, "shares_of_the_highest_filled_state_percent": {"Cr 3d": 75, "F 2p": 13, "Tl 6p": 3, "Sn 5p": 2, "Sn 5s": 1, "the rest": 6}, "shares_of_the_lowest_empty_state_percent": {"Tl 6p": 53, "Sn 5p": 23, "F 2p": 7, "Cr 3d": 5, "Tl 6s": 1, "the rest": 11}}, "structure": {"origin_choice": 2, "cell": {"a": 6.014, "b": 8.911, "c": 6.933}, "sites": [["Tl", "4e", 0.25, 0.5232, 0.2559], ["Cr", "2a", 0.25, 0.25, 0.825], ["Sn", "2b", 0.25, 0.75, 0.7634], ["F", "4e", 0.25, 0.5175, 0.8677], ["F", "4f", 0.0084, 0.25, 0.0282], ["F", "4f", 0.0099, 0.25, 0.6368]], "relaxed_in": "r²SCAN+U (U = 1 eV on Cr)", "starting_structure": "a calculated one from the Alexandria database"}, "ground_state": {"method": "r²SCAN+U", "program": "our DFT code", "energy_above_hull_meV_per_atom": 123, "magnetic_order": "antiferromagnetic", "kind_of_order_is_decided_in_this_method": false}, "notes_on_the_results": {"notes": ["The remaining notes are on the crystal's structure and ground state.", "The crystal's relaxation moved far from the starting structure.", "The magnetic order is undecided, since the lowest states are too close to rank with confidence.", "The electrons with a U may settle in several states, and this is the lowest that a search found in this cell.", "The ground state's band edges weren't searched for again with spin–orbit coupling, so its gap with that may be too wide."]}, "run_times": {"this_property": ["Our DFT code, r²SCAN+U single point with density of states (40 atoms, 3×3×3 k-mesh, 252-point k-mesh for the density of states, spin-polarised): 97 s on 16 vCPUs (AMD EPYC)."]}}